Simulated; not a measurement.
{"formula": "Na3As", "space_group": "P6_3/mmc", "property": "electronic permittivity and Born charges", "method": {"name": "HSE06 perturbation theory, with the ions held, on the structure from r²SCAN", "program": "dft", "known_error": "In our tests of HSE06 on 19 crystals without moments, the electronic permittivity was typically 2% from the measured one, and at worst 35% too low."}, "notes": ["The indices and the reflectance, at normal incidence, hold well below the gap and above the vibrations, and the polarisability is by Clausius and Mossotti's relation. A single permittivity is a mean over directions, and the single index and the reflectance follow from the mean electronic permittivity. The principal indices are listed lowest first, and the birefringence is their spread.", "Tensors have x along a and y in the plane of a and b, and a Born tensor is that of the atom at its site's listed position, with a row for each direction of the field. An element's sites are numbered in the structure's order.", "The structure's stability wasn't tested in HSE06."], "caution": "Some of these results are doubtful; see the notes after them.", "values": {"electronic_permittivity": 7.36, "refractive_index": 2.71, "principal_refractive_indices": [2.694, 2.721, 2.721], "birefringence": 0.027, "reflectance_below_the_gap": 0.213, "electronic_polarisability_Å3_per_formula_unit": 16.0, "electronic_permittivity_tensor": [[7.4, 0, 0], [0, 7.4, 0], [0, 0, 7.26]], "born_charges_e": [{"site": "Na1", "mean": 0.87, "tensor": [[1.06, 0, 0], [0, 1.06, 0], [0, 0, 0.49]]}, {"site": "Na2", "mean": 0.96, "tensor": [[0.89, 0, 0], [0, 0.89, 0], [0, 0, 1.1]]}, {"site": "As", "mean": -2.79, "tensor": [[-2.83, 0, 0], [0, -2.83, 0], [0, 0, -2.7]]}]}, "structure": {"cell": {"a": 5.04, "c": 8.976}, "sites": [["Na", "2b", 0, 0, 0.25], ["Na", "4f", "1/3", "2/3", 0.5808], ["As", "2c", "1/3", "2/3", 0.25]], "relaxed_in": "r²SCAN", "starting_structure": "a calculated one from the Materials Project"}, "ground_state": {"method": "r²SCAN", "program": "dft", "energy_above_hull_meV_per_atom": 0, "magnetic_order": "none"}, "notes_on_the_results": {"notes": ["Where the gap without exact exchange is narrow or closed, as it is here, HSE06's electronic permittivity can be far off.", "The remaining notes are on the crystal's structure and ground state.", "At its size, the gap in r²SCAN is typically 20 to 40% too narrow, by our tests, and can be under half the real one."]}, "run_times": {"this_property": ["HSE06 single point (8 atoms, 75 k-points): 14 s on 16 vCPUs (Intel Xeon).", "HSE06 DFPT permittivity and Born charges with their ground state (8 atoms, 75 k-points, 1,568-point non-uniform k-mesh for the field's response in a reduced basis, 18-point k-mesh for the exact exchange in that response): 8.3 min on 32 vCPUs (Intel Xeon).", "Together these used 4.5 vCPU-hours."]}}